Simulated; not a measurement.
{"formula": "MnZn3", "space_group": "Pm-3m", "property": "orbital make-up of the electronic states", "method": {"name": "r²SCAN, with Löwdin's projections of the states", "program": "our DFT code", "known_error": "In our tests on 61 crystals, our DFT code and VASP agreed within 0.05 eV on a centre and 1 point on a share nine times in ten, but another choice of orbitals often changes a share by 10 to 60% of itself, and typically moves a centre by 0.1 eV, or by 0.3 for an early metal's d and 0.7 for a metal's p."}, "notes": ["Our DFT code projects the states on free atoms' orbitals, made orthogonal by Löwdin's method, and our own script averages over energy, so counts and shares are approximate.", "A shell's centre is the mean energy of the middle 80% of its filled states, over all its element's atoms, and its marks are the means around their 10% and 90% points. Its count includes its share of the bonds, so a formally empty shell has one too.", "In our tests against measurement (in arXiv:1505.05245 and arXiv:2007.11150), r²SCAN put the d states of Zn and Cd 1.6 to 3.2 eV too high.", "Energies are from the Fermi level, and states are counted down to −12 eV, or −17 for Zn 3d. A shell may have gaps between its marks, so its centre is a mean and needn't be a level. Weight in a distant band can pull a mark far out, and the centre too.", "Densities of states are of both spins, and are converged to about 5%, except beside narrow peaks and in dips. Those at the Fermi level are averaged over about 0.1 eV, so beside a steep edge they take in its tail.", "The remaining notes are on the crystal's structure and ground state.", "r²SCAN can give a metal moments that are too large, or that the real one lacks, and can choose the wrong order."], "caution": "Some of these results are doubtful; see the notes after them.", "values": {"filled_shells": {"Mn 3d": {"electrons_per_atom": 5.9, "centre_eV": -2.87, "lower_mark_eV": -4.5, "upper_mark_eV": -0.9}, "Zn 3d": {"electrons_per_atom": 10.0, "centre_eV": -7.74, "lower_mark_eV": -8.3, "upper_mark_eV": -7.2}}, "states_at_the_fermi_level_per_eV_per_atom": 0.37, "mean_states_per_eV_per_atom_in_ranges_from_the_fermi_level": {"−1.5 to 0 eV": 0.39, "−0.3 to 0 eV": 0.36, "0 to 0.3 eV": 0.3, "0 to 1.5 eV": 0.41}, "shares_at_the_fermi_level_percent": {"Mn 3d": 53, "Zn 3d": 2, "the rest": 45}, "states_at_the_fermi_level_per_eV_per_atom_of_its_element": {"Mn 3d": 0.79, "Zn 3d": 0.008}}, "structure": {"cell": {"a": 3.809}, "sites": [["Mn", "1a", 0, 0, 0], ["Zn", "3c", 0, 0.5, 0.5]], "relaxed_in": "r²SCAN", "starting_structure": "a measured one from the Crystallography Open Database"}, "ground_state": {"method": "r²SCAN", "program": "our DFT code", "energy_above_hull_meV_per_atom": 0, "magnetic_order": "antiferromagnetic"}, "notes_on_the_results": {"notes": ["Within 1.5 eV of the Fermi level the density of states, per eV and atom and averaged over about 0.1 eV, is highest (0.66) at +1.40 eV. Within 1.5 eV of the Fermi level it is lowest (0.28) at +0.20 eV.", "The rest of the states lies in shells that aren't named, such as most elements' outer s, or in no orbital, as between the atoms. At the Fermi level it is so large that the named shells are a poor description. Most metals' empty p shells aren't projected on, so their neighbours' counts and shares take in part of that weight."]}, "run_times": {"this_property": ["Our DFT code, r²SCAN single point with density of states (8 atoms, 441 k-points, 2,448-point k-mesh for the density of states, spin-polarised): 19 s on 16 vCPUs (AMD EPYC)."]}}